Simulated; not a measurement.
{"formula": "Ga4BiAs3", "space_group": "Amm2", "property": "surface energy and work function", "of": {"face": "(1 0 0)", "terminations": ["Ga2BiAs, with Ga2As2 at 2.05 Å beneath it as cut", "Ga2As2, with Ga2BiAs at 2.05 Å beneath it as cut"]}, "method": {"name": "r²SCAN+rVV10 on a slab", "program": "dft", "known_error": "In our r²SCAN tests, work functions were 0.2 eV too low on average and up to 0.7 (37 faces of 16 crystals), and five elements' mean surface energies within 21% of measurement; compounds' are untested."}, "notes": ["The surface stress is rough: in our test on one face of a metal, it went from 0.8 to 1.9 N/m with the mesh and the thickness.", "The cut breaks 6.2 Ga–As (2.48 to 2.51 Å) and 2.1 Ga–Bi (2.62 Å) bonds per nm², for the two new faces together.", "The slab's two sides differ, so its energy and stress are their means, and any pair of numbers is in the order of the terminations.", "The slab is bare and stoichiometric. A learned potential (PET-OMat) chose its cut and starting positions, from which r²SCAN+rVV10 relaxed it, with its middle held. A reconstruction may have been missed, and no other thickness was tried.", "The values leave out spin–orbit coupling."], "caution": "Some of these results are doubtful; see the notes after them.", "structure": {"cell": {"a": 4.104, "b": 8.231, "c": 11.665}, "sites": [["Ga", "2a", 0, 0, 0], ["Ga", "2a", 0, 0, 0.4841], ["Ga", "4e", 0.5, 0.2371, 0.2298], ["Bi", "2b", 0.5, 0, 0.8603], ["As", "2b", 0.5, 0, 0.3599], ["As", "4d", 0, 0.2495, 0.6109]], "relaxed_in": "r²SCAN+rVV10", "starting_structure": "a calculated one from the Alexandria database", "slab": {"atoms": 24, "thickness_A": 12.3, "surface_cell": {"a": 7.14, "b": 7.14, "gamma": 109.6}}}, "values": {"mean_surface_energy_J_per_m2": 0.65, "work_function_eV": null, "mean_tensile_surface_stress_averaged_over_directions_N_per_m": 0.7, "outer_atoms_move_out_from_slab_middle_A": [{"Ga": -0.54, "Bi": 0.59, "As": 0.02}, {"Ga": {"least": -0.53, "greatest": -0.28}, "As": 0.16}]}, "ground_state": {"method": "r²SCAN+rVV10", "program": "dft", "energy_above_hull_meV_per_atom": 61, "magnetic_order": "none"}, "notes_on_the_results": {"notes": ["The crystal has next to no gap, but the slab has one of 0.77 eV, and its Fermi level is taken at the middle of that. So its levels are unreliable, and aren't given as values.", "The remaining notes are on the crystal's structure and ground state.", "The ground state's bands, in r²SCAN+rVV10, touch or overlap only slightly, and that functional can close a real gap."]}, "run_times": {"this_property": ["The learned potential PET-OMat, first guess at the structure, which DFT may not use (8 atoms): 9 s on 4 vCPUs (Intel Xeon).", "The learned potential PET-OMat, screening and relaxations of candidate slabs, 3 runs (at most 112 atoms): from 41 s (1 face) to 3.1 min (13 faces) on 16 vCPUs, summing to 4.6 min.", "r²SCAN+rVV10 relaxation in a fixed cell, 5 runs (cell with vacuum): from 46 s (24 atoms, 36 k-points, 4 steps) to 92 s (32 atoms, 30 k-points, 6 steps) on 16 vCPUs (AMD EPYC), summing to 5.4 min.", "r²SCAN+rVV10 single point, 8 runs: from 22 s (8 atoms, 1,024 k-points) to 70 s (32 atoms, 56 k-points, cell with vacuum) on 16 vCPUs (AMD EPYC), summing to 6.7 min.", "r²SCAN+rVV10 single point with band energies, 2 runs (24 atoms, cell with vacuum): 65 s (64 k-points, bands at 13 k-points) and 78 s (70 k-points, bands at 21 k-points) on 16 vCPUs (AMD EPYC).", "Together these used 5.1 vCPU-hours.", "These runs were for 5 cuts of its faces together."]}}